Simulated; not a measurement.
{"formula": "C7H13Cl2N3O2", "space_group": "P2_1", "property": "Bader charges", "method": {"name": "r²SCAN+rVV10, with Bader's analysis of the density", "program": "our DFT code", "known_error": "In our tests on over 100 crystals, our DFT code's and VASP's mean charges of an element differed by 0.01 e in the median, and by about 0.3 e at most, in perchlorates, where our DFT code's match a calculation with all the electrons."}, "notes": ["Sites are numbered by element in the order of the structure's list, and are given only where an element's atoms differ by 0.05 e or more.", "A Bader charge is not an oxidation state: in a salt it's usually smaller, and in an alloy it also counts how the atoms share the space.", "Our own script averages the atoms' charges, and gives any maximum of the density on a bond between two like atoms of a non-metal or metalloid to those atoms.", "The remaining notes are on the crystal's structure and ground state.", "In a crystal of molecules, the gap in r²SCAN+rVV10 was typically 35 to 45% narrower than by G₀W₀ in our tests."], "values": {"mean_charges_e": {"C": 0.63, "H": 0.26, "O": -1.2, "N": -1.28, "Cl": -0.77}, "charges_of_unlike_sites_e": {"C1": 0.05, "C2": 0.32, "C3": 0.43, "C4": 1.69, "C5": 1.11, "C6": 0.41, "C7": 0.37, "H1": 0.49, "H2": 0.09, "H3": 0.49, "H4": 0.07, "H5": 0.1, "H6": 0.51, "H7": 0.48, "H8": 0.07, "H9": 0.2, "H10": 0.18, "H11": 0.07, "H12": 0.08, "H13": 0.53, "O1": -1.16, "O2": -1.23, "N1": -1.16, "N2": -1.34, "N3": -1.35}, "mean_basin_volumes_Å3": {"C": 8.2, "H": 4.7, "O": 15.9, "N": 13.4, "Cl": 33.9}}, "structure": {"cell": {"a": 8.214, "b": 6.837, "c": 9.307, "beta": 94.08}, "sites": [["C", "2a", 0.0421, 0, 0.2578], ["C", "2a", 0.0532, 0.309, 0.769], ["C", "2a", 0.1919, 0.9693, 0.3535], ["C", "2a", 0.2153, 0.3455, 0.8522], ["C", "2a", 0.3408, 0.9203, 0.5582], ["C", "2a", 0.3516, 0.9594, 0.3234], ["C", "2a", 0.3542, 0.3771, 0.0791], ["H", "2a", 0.03, 0.0494, 0.8804], ["H", "2a", 0.038, 0.6053, 0.6946], ["H", "2a", 0.104, 0.7265, 0.0708], ["H", "2a", 0.0763, 0.0606, 0.1557], ["H", "2a", 0.0813, 0.2464, 0.6659], ["H", "2a", 0.0832, 0.9369, 0.552], ["H", "2a", 0.1302, 0.6045, 0.2323], ["H", "2a", 0.3241, 0.3616, 0.1905], ["H", "2a", 0.3728, 0.8978, 0.6715], ["H", "2a", 0.4081, 0.9693, 0.2229], ["H", "2a", 0.4032, 0.5219, 0.0588], ["H", "2a", 0.4411, 0.2665, 0.0499], ["H", "2a", 0.4337, 0.4233, 0.5328], ["O", "2a", 0.2013, 0.3511, 0.9938], ["O", "2a", 0.3407, 0.3695, 0.7945], ["N", "2a", 0.046, 0.6648, 0.1564], ["N", "2a", 0.1893, 0.9432, 0.5], ["N", "2a", 0.441, 0.93, 0.4522], ["Cl", "2a", 0.1843, 0.4511, 0.431], ["Cl", "2a", 0.2253, 0.8621, 0.9082]], "relaxed_in": "r²SCAN+rVV10", "starting_structure": "a measured one from the Crystallography Open Database"}, "ground_state": {"method": "r²SCAN+rVV10", "program": "our DFT code", "energy_above_hull_meV_per_atom": 182, "magnetic_order": "none"}, "notes_on_the_results": {"notes": ["The remaining notes are on the crystal's structure and ground state.", "Its volume ends 6% smaller than in the measured structure from which it began. The calculation leaves out thermal and zero-point expansion."]}, "run_times": {"this_property": ["Our DFT code, r²SCAN+rVV10 single point with Bader charges (54 atoms, 72 k-points): 38 s on 16 vCPUs (AMD EPYC)."]}}